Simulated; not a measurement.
{"material": "amorphous Ti₅₃Ta₃₀Nb₁₁Si₆ oxide", "family": "optical oxide films and glasses", "design": {"base": "Ti", "second": "Nb", "second_percent": 11, "third": "Si", "third_percent": 6, "fourth": "Ta", "fourth_percent": 30}, "nominal_atomic_percent": {"Nb": 3.43, "O": 68.8, "Si": 1.87, "Ta": 9.36, "Ti": 16.54}, "method": "One cell of this glass, which learned potentials quenched from the melt and DFT then relaxed. One cell's values scatter about the glass's. Springs kept the hot anions from pairing. So fast a quench leaves more disorder than a real glass has, and the composition may really crystallise or unmix. VASP then calculated the cells in r²SCAN+rVV10 at one k-point, without spin. A cell counts as relaxed if no force is over 0.15 eV/Å. A learned potential proposes how the ions follow a strain or a field, and directions in which it slides are pinned. That can leave one cell's modulus a fifth too high. The moduli are Voigt's averages, an upper bound. Neighbours are counted within 1.32 times the cation's usual distance to its three nearest anions, and their means are over the cations. The mean bond length averages each kind of bond's median. The formation energy is from the elements' crystals and molecules, whose runs had their own cutoff and k-meshes, with no correction. The electrons' responses are plain r²SCAN's. The spectrum is of independent electrons on a finer mesh, with the empty bands raised by HSE06's shift. Tauc's line is fitted where α is 30,000 to 200,000 per cm, and no gap is given where it ends well below the cells' lowest transitions. The index is at 633 nm, from ε∞ in a finite field, with that spectrum's dispersion.", "check_against_measurements": {"summary": "Against measurements on dense films and bulk glasses of oxides and oxynitrides, this method's mean error, and its root-mean-square error in a change, were: density 1% low and 5% (45 cases); Young's modulus 18% low and 21% (29 cases); index 1% high and 3% (34 cases); dielectric constant κ 3% low and 37% (76 cases); Tauc gap 13% low and 23% (31 cases, and 1 with no value). Over amorphous materials of all sorts, they were 1% high and 2% for 50 bond lengths, and 1% high and 13% for 53 coordination numbers. No formation energy or thermal conductivity was compared.", "properties": {"density": {"bar": "met", "least_change_taken_as_resolved": "12%"}, "Young's modulus": {"bar": "missed, with an error in a change of 21% (23% among films), against a bar of 11% and 64% for predicting no change", "least_change_taken_as_resolved": "26%"}, "refractive index": {"bar": "missed, with an error in a change of 4.1% among films, against a bar of 3.5% and 19% for predicting no change", "least_change_taken_as_resolved": "7%"}, "dielectric constant κ": {"bar": "missed, with an error in a change of 37% (45% among films), against a bar of 15% and 90% for predicting no change", "least_change_taken_as_resolved": "57%"}, "Tauc gap": {"bar": "missed, with an error in a change of 23%, against a bar of 9% and 39% for predicting no change", "least_change_taken_as_resolved": "26%"}, "mean bond length": {"bar": "missed, with an error in a change of 2.7% among films, against a bar of 2% and 22% for predicting no change", "least_change_taken_as_resolved": "4%"}, "mean coordination number": {"bar": "missed, with an error in a change of 13% (15% among films), against a bar of 10% and 69% for predicting no change", "least_change_taken_as_resolved": "17%"}}}, "atoms_in_the_cell": {"Nb": 3, "O": 66, "Si": 2, "Ta": 9, "Ti": 16}, "density_g_per_cm3": 5.233, "youngs_modulus_gpa": 92.332, "mean_coordination": 5.567, "mean_bond_length_angstrom": 1.928, "formation_energy_ev_per_atom": -3.129, "static_dielectric_constant": 23.519, "refractive_index": 2.247, "tauc_gap_ev": 4.155, "bulk_modulus_gpa": 61.295, "shear_modulus_gpa": 36.964, "electronic_dielectric_constant": 4.789, "hse06_gap_between_levels_at_gamma_ev": 4.126, "failures": [], "structure_from_the_learned_potential": {"cubic_cell_side_angstrom": 10.702, "positions_angstrom": {"Nb": [[1.609, 8.29, 5.899], [3.718, 5.246, 9.481], [2.78, 8.119, 0.689]], "O": [[7.624, 0.829, 6.01], [8.041, 3.088, 4.214], [8.997, 4.604, 0.834], [5.663, 8.233, 7.421], [1.218, 1.089, 2.319], [1.291, 5.783, 3.005], [7.421, 6.22, 6.586], [1.991, 1.573, 5.194], [7.651, 2.741, 10.527], [2.772, 5.968, 0.658], [6.848, 4.533, 2.002], [1.185, 3.892, 0.835], [3.872, 1.966, 6.964], [3.464, 2.927, 1.644], [4.446, 3.523, 5.017], [0.614, 6.798, 5.091], [3.589, 0.887, 3.346], [4.83, 10.486, 5.558], [8.014, 8.325, 8.747], [5.659, 9.03, 10.025], [5.876, 1.542, 4.153], [1.726, 3.561, 3.58], [5.476, 2.037, 9.226], [6.597, 8.658, 5.243], [4.701, 7.732, 1.387], [1.627, 1.127, 8.156], [7.293, 6.573, 0.284], [9.91, 2.838, 2.37], [1.734, 9.278, 10.319], [10.537, 3.368, 5.255], [7.621, 0.486, 9.141], [0.812, 7.522, 7.531], [3.961, 10.487, 8.652], [9.613, 5.511, 3.59], [2.595, 1.12, 10.465], [10.217, 10.026, 9.014], [2.231, 4.956, 5.92], [3.646, 9.956, 1.249], [1.94, 5.532, 8.829], [10.111, 6.999, 10.035], [9.745, 5.499, 7.202], [3.572, 7.441, 9.614], [1.425, 7.982, 1.915], [0.506, 9.024, 4.066], [3.276, 3.463, 9.489], [9.062, 7.964, 4.259], [4.673, 6.555, 5.353], [4.535, 5.205, 7.804], [0.741, 9.959, 6.324], [5.32, 5.077, 0.003], [9.79, 1.404, 7.277], [6.741, 6.982, 2.969], [10.557, 1.434, 10.53], [6.058, 0.756, 0.662], [4.223, 5.343, 2.767], [8.863, 9.285, 6.549], [8.296, 10.243, 3.748], [7.953, 3.551, 6.834], [3.025, 8.46, 4.618], [7.609, 9.148, 1.043], [9.383, 7.731, 1.827], [7.691, 5.036, 8.936], [6.061, 9.613, 2.966], [10.172, 0.956, 4.78], [3.235, 8.413, 7.012], [10.429, 4.172, 9.291]], "Si": [[6.738, 1.482, 10.059], [8.191, 5.032, 7.391]], "Ta": [[8.441, 7.877, 10.518], [10.316, 3.285, 0.184], [0.208, 6.086, 8.594], [5.572, 9.672, 1.112], [4.124, 1.61, 5.011], [3.668, 1.654, 8.775], [0.025, 7.319, 3.16], [8.563, 4.193, 2.813], [2.609, 4.576, 2.044]], "Ti": [[8.687, 2.297, 5.768], [0.833, 4.841, 4.772], [2.928, 1.158, 1.696], [4.059, 4.999, 5.989], [8.905, 10.597, 8.006], [1.016, 0.241, 9.76], [9.659, 9.738, 4.867], [6.543, 10.697, 4.655], [4.588, 8.386, 5.613], [0.519, 2.087, 3.636], [4.442, 8.768, 8.673], [7.384, 7.999, 6.81], [5.584, 6.101, 1.877], [7.776, 8.463, 2.965], [0.82, 1.068, 6.476], [7.197, 4.588, 10.623]]}}, "structure_relaxed_by_dft": {"cubic_cell_side_angstrom": 10.63, "positions_angstrom": {"Nb": [[1.606, 8.304, 5.902], [3.652, 5.276, 9.369], [2.732, 8.073, 0.676]], "O": [[7.667, 0.778, 5.992], [8.012, 3.1, 4.236], [8.868, 4.641, 0.845], [5.693, 8.242, 7.32], [1.188, 1.019, 2.275], [1.324, 5.768, 3.034], [7.21, 6.08, 6.468], [2.089, 1.585, 5.148], [7.778, 2.678, 10.46], [2.661, 5.955, 0.616], [6.692, 4.387, 1.969], [1.017, 3.887, 0.837], [3.96, 2.009, 6.924], [3.384, 2.902, 1.572], [4.516, 3.518, 4.911], [0.668, 6.754, 5.112], [3.624, 0.885, 3.283], [4.848, 10.434, 5.541], [7.98, 7.997, 8.626], [5.798, 8.84, 9.98], [5.922, 1.52, 4.091], [1.614, 3.518, 3.517], [5.484, 2.218, 9.291], [6.61, 8.565, 5.142], [4.652, 7.665, 1.401], [1.698, 1.118, 8.049], [7.17, 6.473, 0.355], [9.719, 2.774, 2.314], [1.725, 9.206, 10.174], [10.534, 3.281, 5.393], [7.496, 0.453, 9.014], [0.751, 7.58, 7.523], [4.163, 10.484, 8.678], [9.587, 5.418, 3.614], [2.575, 1.111, 10.359], [10.095, 9.957, 8.941], [2.296, 4.872, 5.866], [3.636, 9.885, 1.186], [1.889, 5.558, 8.694], [10.026, 6.955, 10.065], [9.566, 5.578, 7.153], [3.604, 7.419, 9.542], [1.372, 7.962, 1.894], [0.505, 8.979, 4.047], [3.182, 3.484, 9.383], [9.016, 7.857, 4.337], [4.64, 6.549, 5.277], [4.539, 5.215, 7.733], [0.736, 9.983, 6.266], [5.199, 5.049, 0.016], [9.759, 1.469, 7.281], [6.71, 6.785, 3.007], [10.485, 1.421, 10.42], [6.068, 0.725, 0.657], [4.108, 5.282, 2.755], [8.836, 9.194, 6.541], [8.273, 10.137, 3.7], [7.871, 3.486, 6.853], [3.017, 8.479, 4.587], [7.579, 9.058, 1.13], [9.263, 7.583, 1.883], [7.534, 4.992, 8.886], [5.993, 9.502, 2.976], [10.116, 0.969, 4.724], [3.237, 8.414, 6.99], [10.292, 4.173, 9.163]], "Si": [[6.742, 1.489, 10.0], [8.046, 4.999, 7.346]], "Ta": [[8.309, 7.786, 10.474], [10.085, 3.249, 0.103], [0.135, 6.119, 8.547], [5.569, 9.568, 1.115], [4.159, 1.62, 4.962], [3.691, 1.711, 8.74], [0.019, 7.251, 3.175], [8.437, 4.193, 2.795], [2.49, 4.536, 1.964]], "Ti": [[8.682, 2.311, 5.768], [0.858, 4.792, 4.798], [2.914, 1.126, 1.655], [4.125, 4.973, 5.915], [8.835, 10.599, 7.881], [0.998, 0.229, 9.62], [9.611, 9.679, 4.865], [6.566, 10.611, 4.622], [4.58, 8.381, 5.547], [0.433, 2.056, 3.493], [4.529, 8.74, 8.628], [7.396, 7.864, 6.735], [5.479, 6.006, 1.889], [7.69, 8.308, 3.057], [0.855, 1.203, 6.38], [7.066, 4.531, 10.566]]}}, "run_times": ["melt and quench on the learned potential PET-MAD-S 1.6 (with VASP's single points, to correct its pressure), 6 runs (96 to 103 atoms): 3,467 to 8,192 s each on 4 vCPUs (Intel Xeon).", "r²SCAN+rVV10 relaxation in VASP, 6 runs (96 to 103 atoms): 588 to 1,933 s each on 16 vCPUs (AMD EPYC, Intel Xeon).", "r²SCAN response to a field in VASP, 4 runs (96 to 103 atoms): 1,063 to 2,549 s each on 16 vCPUs (AMD EPYC, Intel Xeon).", "r²SCAN+rVV10 force constants in VASP, 4 runs (96 to 103 atoms): 589 to 948 s each on 16 vCPUs (AMD EPYC).", "r²SCAN+rVV10 elastic constants in VASP, 6 runs (96 to 103 atoms): 927 to 1,874 s each on 16 vCPUs (AMD EPYC).", "HSE06 levels in VASP, 4 runs (96 to 103 atoms): 236 to 362 s each on 16 vCPUs (AMD EPYC).", "r²SCAN optical spectrum in VASP, 4 runs (96 to 103 atoms): 628 to 914 s each on 16 vCPUs (AMD EPYC, Intel Xeon)."]}